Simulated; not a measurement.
{"property": "capture of carriers at a defect's level", "host": "Hf₀.₅Zr₀.₅O₂ in hafnia's polar orthorhombic form, with Hf and Zr in alternate (001) planes", "formula": "HfZrO4", "space_group": "Pc", "defect": "La on a site of Zr next to Sr on a site of Hf", "symbol": "La_Zr–Sr_Hf", "level": "(+2/+1)", "series": ["Capture at the levels of La_Zr–Sr_Hf in Hf₀.₅Zr₀.₅O₂ in hafnia's polar orthorhombic form, with Hf and Zr in alternate (001) planes", "Capture at the (+2/+1) level of La_Zr in Hf₀.₅Zr₀.₅O₂ in hafnia's polar orthorhombic form, with Hf and Zr in alternate (001) planes, alone and with a neighbouring defect", "Capture at the (+2/+1) level of Sr_Hf in Hf₀.₅Zr₀.₅O₂ in hafnia's polar orthorhombic form, with Hf and Zr in alternate (001) planes, alone and with a neighbouring defect"], "method": "Every value is calculated by DFT, and not measured, in our plane-wave PAW DFT code. Each is under its method's name: the screened hybrid HSE06; DD-r²SCAN, which is r²SCAN with a share of 1/ε∞ = 0.205 of unscreened exact exchange; the middle-range hybrid HISS; or plain r²SCAN, whose gap is too narrow. The cell has 144 sites, on r²SCAN's lattice, with one mean-value k-point and smooth cutoffs centred on 510 eV (HSE06 and HISS) and 540 eV (DD-r²SCAN and r²SCAN). Each charge's start came from a search of many sites, shapes and spins in r²SCAN and HSE06, on an earlier build. HSE06 relaxed those starts. To find two states that a downhill path joins, one charge's structure is then given the other charge and relaxed. Each method relaxed both states at those spins, and followed each along the line through the minima, with closed shells kept unpolarised. Lower electronic states were searched for at both minima's structures, and not at the other points. The points take a looser SCF tolerance than the default, which moved a test's energy by under 0.2 meV. Where the carrier leaves its orbital on the defect, the difference of the two curves is extended as a straight line. Levels have Kumagai and Oba's correction (Phys. Rev. B 89, 195205), and count from that method's own band edges. The ions beyond the cell are added, as a second vibration that a point charge displaces, to the relaxation energies, Huang–Rhys factors, light, barriers and cross-sections. Cross-sections follow Alkauskas, Yan and Van de Walle (Phys. Rev. B 90, 075202), on each method's anharmonic curves. All take HSE06's electron–phonon coupling with the bands within 26 meV of the edge, uncorrected for the cell's charge, and a point charge's Sommerfeld factor at HSE06's harmonic mean mass. That analysis is by our own code. There is no spin–orbit coupling, dispersion term, vibrational entropy or narrowing of the gap by vibrations.", "lab_check": {"result": "This kind missed most of the marks that were set before it was compared with measurements. Only its levels passed. The figures are HSE06's, mostly for Si, Ge and GaN, and no gate oxide or silicon nitride was checked.", "levels": "Passed in HSE06 and DD-r²SCAN, and missed in the other two. 55 of 57 were found, and missed by 0.13 eV on average (10% of the gap), and by up to 0.67. DD-r²SCAN's missed by 0.13, HISS's by 0.18 and r²SCAN's by 0.28. Differences within a host missed by 0.14 eV, which is 90% of their mean size, though those over 0.2 eV had the right sign in 93% of pairs. The only three in oxides (Ga₂O₃ and ZnO) were all about 0.4 eV too shallow (34 to 71% of their depth). HSE06's gaps of GaN and AlN are 8% too narrow, and the other hybrids' 5 to 16% too wide. Oxides' gaps may be further off.", "relaxation_energies": "Missed. 20 were too large by 0.17 eV on average (53% of the measured mean), as an offset and not a factor, and the other hybrids' were larger still. In GaN about 0.07 eV of that comes from how the measured ones are defined. Changes within a host were good to 28%, and those over 0.1 eV had the right sign in 96% of pairs. Ten phonon energies were 37% too low, largely as they leave out the ions beyond the cell.", "light": "Missed. All 16 energies were too low, by 0.45 eV on average (17%; DD-r²SCAN's missed by 12% and HISS's by 11%) and by up to 1.3 in ZnO, though changes over 0.2 eV within a host all had the right sign. Ten widths in GaN were within 11% on average, but their order was unreliable.", "cross_sections": "Missed badly. 30 of 44 got a value. The 16 that release under three times their relaxation energy were off by a median factor of 10, and by up to 10⁵. The other 14 were off by a median factor of about 6,000, and by up to 10¹⁰ or more, nearly all too low, as were all 7 at attractive centres.", "barriers": "Missed. The cross-sections' own had a value for only 11, which missed by 0.02 eV on average, or as much as their size. Of the 16 classical barriers on the curves, 8 were under 0.1 eV, and the rest were 0.12 to 2.3 eV. So a high barrier or a small cross-section here doesn't show that the real capture is slow."}, "known_error": "A random sample, of 69 levels of 25 defects, was repeated in HSE06 in a cell about twice as large, at one k-point. In gaps over 2 eV the levels moved by 0.3% of the gap on average, the relaxation energies by 1.5% of their mean and the barriers by 5% of theirs. In narrower gaps those were 1.3%, 7% and 27%, the last mostly in a few cases. Cross-sections typically moved under twofold, but at worst by over 10⁵ (in Ge). By the later, fuller set of those repeats, about one in nine distances between the minima, and one in seven Huang–Rhys factors, moved by 10% or more. Searching 26 crossings in all coordinates changed their barriers by about 20% of their mean, and lowered 5 by over 0.1 eV. In a small cell, VASP's HSE06 repeated 172 sums of the two relaxation energies to 0.3% of their mean in the wider gaps, and to 0.5% in the narrower. In one more it ended in another electronic state, and was 55% higher. A barrier that rests on an extended curve is rough. Searching 61 defects again, with three times the random moves, found a lower state at 7 of their 183 stable charges (4%).", "definitions": "Q is the mass-weighted distance along the straight line from the higher charge's minimum (x = 0) to the lower's (x = 1). A charge's relaxation energy is its energy at the other's structure above its own minimum. Its phonon energy is from the cell's curvature along Q about that minimum, and its Huang–Rhys factor counts the phonons in its relaxation. A barrier on the curves is the least classical energy at which the two states meet, with the carrier at its band's edge. Tunnelling or a crossing off the line can make a real activation energy far lower, and a repulsive centre's field adds to it. Marcus's is (released − λ)²/4λ, for the mean relaxation energy λ, where the two are within twofold. A capture is inverted if it releases more than the final charge's relaxation energy. Light's energies are vertical ones, between the level and that band's edge. They're given where they lie in the gap and both charges keep the carrier on the defect, and don't show that it glows. A width is at half height, for a Gaussian. It takes one vibration along the line for all those in the cell, and so is narrower than they would give wherever soft and stiff ones both take part. A cross-section is for direct capture by many phonons alone, into one final structure, and is the coefficient over √(3kT/m), with the density-of-states mass. It leaves out capture through excited or hydrogen-like states, other vibrations, Auger capture and light, so a real one can be far larger. The carrier is taken to be in its band, though many oxides trap holes by themselves. A host's atom between the sites, with an empty site beside it, has sometimes just swung aside by about 1 Å, with its bonds whole. A small v is a vacancy.", "notes_with_values_in_HSE06_unless_they_name_another_method": ["In this host HSE06 traps a hole with no defect, about 0.35 eV from its band's edge. So a defect binds one only by as much as its level is deeper than that.", "Some of these results are doubtful; see the notes after them."], "band_gap_eV": {"HSE06": 5.62, "DD-r²SCAN": 6.33, "HISS": 6.49, "r²SCAN": 4.47}, "level_above_valence_band_eV": {"HSE06": 0.48, "DD-r²SCAN": 0.85, "HISS": 0.94, "r²SCAN": -0.12}, "distance_between_the_minima_u½Å": {"HSE06": 3.1, "DD-r²SCAN": 3.1, "HISS": 3.16, "r²SCAN": 2.72}, "longest_move_of_an_atom_Å": {"HSE06": 0.28, "DD-r²SCAN": 0.24, "HISS": 0.2, "r²SCAN": 0.24}, "part_of_each_relaxation_energy_from_ions_beyond_the_cell_eV": 0.29, "states": [{"charge": 2, "net_spin_μB": 3, "structure_in_HSE06": "One Sr lies on a 7-fold site of Hf, with 8 O at 2.31 to 3.05 Å. One La lies on a 7-fold site of Zr, with 8 O at 2.30 to 2.82 Å. Those two atoms are 3.64 Å apart. Of the host's other atoms, these have drawn together: Zr–O from 3.23 to 2.59 Å and O–O from 2.72 to 1.45 Å.", "relaxation_is_a_rough_one_from_an_extended_curve_in": "HSE06, DD-r²SCAN and r²SCAN", "relaxation_energy_eV": {"HSE06": 1.1, "DD-r²SCAN": 1.18, "HISS": 1.31, "r²SCAN": 0.66}, "phonon_energy_meV": {"HSE06": 29, "DD-r²SCAN": 29, "HISS": 30, "r²SCAN": 25}, "Huang_Rhys_factor": {"HSE06": 31.0, "DD-r²SCAN": 34.0, "HISS": 38.0, "r²SCAN": 18.0}}, {"charge": 1, "net_spin_μB": 2, "structure_in_HSE06": "One Sr lies on a 7-fold site of Hf, with 8 O at 2.30 to 3.08 Å. One La lies on a 7-fold site of Zr, with 8 O at 2.31 to 2.76 Å. Those two atoms are 3.62 Å apart. Of the host's other atoms, these have drawn together: Zr–O from 3.23 to 2.59 Å and O–O from 2.72 to 1.45 Å.", "relaxation_energy_eV": {"HSE06": 1.49, "DD-r²SCAN": 1.44, "HISS": 1.47, "r²SCAN": 0.87}, "phonon_energy_meV": {"HSE06": 32, "DD-r²SCAN": 32, "HISS": 32, "r²SCAN": 31}, "Huang_Rhys_factor": {"HSE06": 41.0, "DD-r²SCAN": 40.0, "HISS": 40.0, "r²SCAN": 22.0}}], "electron_capture": {"reaction": "La_Zr–Sr_Hf(+2) + e⁻ → La_Zr–Sr_Hf(+1)", "centre": "attractive", "energy_released_eV": {"HSE06": 5.13, "DD-r²SCAN": 5.48, "HISS": 5.55, "r²SCAN": 4.59}, "barrier_rests_on_an_extended_curve_in": "HSE06, DD-r²SCAN, HISS and r²SCAN", "barrier_on_the_curves_eV": {"DD-r²SCAN": "over 2.5", "HISS": "over 2.5", "r²SCAN": "over 2.5"}, "Marcus's_barrier_eV": {"HSE06": "over 2.5", "DD-r²SCAN": "over 2.5", "HISS": "over 2.5", "r²SCAN": "over 2.5"}, "emitted_light_eV": {"HSE06": 3.65, "DD-r²SCAN": 4.04, "HISS": 4.08, "r²SCAN": 3.72}, "its_width_at_0_K_eV": {"HSE06": 0.6, "DD-r²SCAN": 0.59, "HISS": 0.58, "r²SCAN": 0.38}, "no_cross_section": "No usable electron–phonon coupling was obtained."}, "hole_capture": {"reaction": "La_Zr–Sr_Hf(+1) + h⁺ → La_Zr–Sr_Hf(+2)", "centre": "repulsive", "energy_released_eV": {"HSE06": 0.48, "DD-r²SCAN": 0.85, "HISS": 0.94, "r²SCAN": -0.12}, "barrier_rests_on_an_extended_curve_in": "DD-r²SCAN and r²SCAN", "barrier_on_the_curves_eV": {"DD-r²SCAN": 0.03, "HISS": 0.03}, "Marcus's_barrier_eV": {"HSE06": 0.13, "DD-r²SCAN": 0.04, "HISS": 0.04, "r²SCAN": 0.26}, "absorbed_light_that_frees_the_carrier_eV": {"HSE06": 1.97, "DD-r²SCAN": 2.29, "HISS": 2.41, "r²SCAN": 0.75}, "no_cross_section": "No usable electron–phonon coupling was obtained."}, "agreement_between_methods": {"the_level_lies": {"in the gap's lower half": "HSE06, DD-r²SCAN and HISS", "outside the gap": "r²SCAN"}, "the_lower_barrier_on_the_curves_is": {"the hole's": "HSE06, DD-r²SCAN, HISS and r²SCAN"}, "the_electron's_capture_is": {"inverted": "HSE06, DD-r²SCAN, HISS and r²SCAN"}, "the_hole's_capture_is": {"not inverted": "HSE06, DD-r²SCAN, HISS and r²SCAN"}, "range_of_λ_among_the_hybrids_as_percent_of_its_mean": 8}, "atoms_in_HSE06": {"orbital_that_takes_the_carrier": "By Löwdin's projections at x = 0.5 and one k-point, which can make like atoms differ, it has 49% on O16 (mostly p) and 27% on O13 (mostly p), and 13% on the half of the atoms that is furthest from the defect.", "bonds_and_near_distances_that_change_most_Å_from_+2_to_+1": ["O13–O16 2.28 → 2.67", "O13–La1 2.557 → 2.382", "O14–La1 3.341 → 3.467", "O16–Zr2 2.154 → 2.036", "Hf1–O16 2.235 → 2.118", "Zr1–O15 2.167 → 2.262", "Zr2–O17 2.156 → 2.251"], "columns": "atom | place at x = 0, in Å from the defect's middle | move to x = 1, in Å | moments at x = 0 and 1, in μB | Bader charges likewise", "nearest_atoms": ["Sr1 | 0.11 -1.29 1.28 | 0.00 0.00 0.00 | 0.01 0.01 | 1.61 1.60", "La1 | -0.11 1.29 -1.28 | 0.04 -0.02 0.01 | 0.07 0.05 | 2.22 2.21", "O1 | 1.28 2.52 0.09 | 0.02 0.02 0.02 | 0.01 0.00 | -1.37 -1.38", "O2 | -1.35 -2.42 2.67 | -0.01 0.01 -0.01 | 0.00 0.00 | -1.37 -1.37", "O3 | 0.66 -0.77 -2.01 | 0.04 -0.01 -0.02 | 0.51 0.50 | -1.03 -1.03", "O4 | -1.34 2.81 -2.58 | 0.03 0.01 0.01 | 0.01 0.00 | -1.38 -1.39", "O5 | 1.85 -0.04 0.26 | -0.01 0.01 -0.01 | 0.01 0.00 | -1.37 -1.38", "O6 | 1.50 2.46 -2.60 | 0.02 0.01 0.00 | 0.00 0.00 | -1.38 -1.38", "O7 | -1.58 0.09 0.30 | 0.00 0.01 0.04 | 0.00 0.00 | -0.77 -0.77", "O8 | 1.39 -2.83 -0.06 | 0.00 0.00 0.00 | 0.00 0.00 | -1.39 -1.39", "O9 | 1.47 -2.74 2.66 | -0.01 -0.01 0.00 | 0.00 0.00 | -1.37 -1.37", "O10 | -1.40 2.80 0.11 | 0.01 0.00 0.00 | 0.01 0.01 | -1.37 -1.37", "O11 | 0.95 -0.10 3.23 | 0.00 -0.01 0.01 | 0.63 0.57 | -0.96 -1.00", "O12 | -1.56 -2.53 -0.07 | -0.02 0.04 -0.04 | 0.00 0.00 | -1.36 -1.36", "O13 | -2.25 0.24 -2.19 | 0.28 -0.02 -0.05 | 0.34 0.00 | -1.13 -1.34", "O14 | -0.73 0.39 -4.44 | 0.02 -0.02 -0.11 | 0.01 0.00 | -1.37 -1.37", "Zr1 | -2.77 -1.52 -1.34 | -0.01 0.11 -0.07 | -0.01 0.00 | 2.72 2.72", "O15 | -4.17 -2.52 -0.02 | 0.01 -0.01 0.02 | 0.00 0.00 | -1.37 -1.37", "O16 | -4.47 -0.28 -2.01 | -0.11 -0.06 0.01 | 0.56 0.00 | -1.01 -1.36", "Zr2 | -5.44 1.48 -1.23 | 0.03 -0.11 -0.03 | 0.00 0.00 | 2.75 2.75", "Hf1 | -5.09 -1.35 -3.88 | -0.01 0.03 0.07 | 0.01 0.00 | 2.78 2.78", "O17 | -6.66 2.74 0.02 | -0.01 -0.02 -0.01 | 0.00 0.00 | -1.38 -1.39", "O18 | -7.12 0.39 -1.98 | -0.07 0.00 0.00 | 0.03 0.00 | -1.35 -1.36"]}, "curves_in_HSE06": {"columns": "x | Q in u½Å | the cell's energy in eV above its own minimum, of La_Zr–Sr_Hf(+2) | of La_Zr–Sr_Hf(+1). Brackets mark a point that the curve leaves out, as one charge's electrons are changing their state there or before it, and a dash one that wasn't obtained.", "points": ["-1.44 | -4.45 | 2.635 | –", "-1.10 | -3.41 | 1.431 | –", "-0.75 | -2.33 | 0.626 | –", "-0.39 | -1.22 | 0.160 | (1.282)", "0.00 | 0.00 | 0.000 | 1.199", "0.25 | 0.77 | 0.057 | 0.667", "0.50 | 1.55 | 0.219 | 0.293", "0.75 | 2.32 | 0.463 | 0.073", "1.00 | 3.10 | (0.673) | 0.000", "1.35 | 4.17 | (0.819) | 0.137", "1.72 | 5.34 | (1.259) | 0.599", "2.11 | 6.53 | – | 1.402", "2.51 | 7.77 | – | 2.605"]}, "host_crystal": {"primitive_cell_Å": ["0.0000 5.0511 0.0000", "-0.0077 0.0000 5.0781", "5.2654 0.0000 -0.0080"], "supercell_matrix": [[-2, 1, -1], [1, -2, -1], [-1, -2, 1]], "nearest_image_Å": 12.5, "means_over_directions_in_r²SCAN": {"optical_permittivity": 4.88, "static_permittivity": 23.6, "mean_longitudinal_optical_phonon_meV": 83}, "masses_of_one_band_and_valley_in_HSE06": {"electron": {"density_of_states": 1.8, "harmonic_mean": 1.8}, "hole": {"density_of_states": 2.5, "harmonic_mean": 1.7}}}, "notes_on_the_results": {"notes_with_values_in_HSE06_unless_they_name_another_method": ["The search for starts, in HSE06 or r²SCAN, met a state well under its own lowest La_Zr–Sr_Hf(+2), at this charge or another, in which the host had rearranged further or another defect had formed. That state wasn't taken as a start.", "In the search for starts La_Zr–Sr_Hf(+2) had another spin within 0.1 eV, so its spin is undecided.", "The search for starts, in HSE06 or r²SCAN, met a state well under its own lowest La_Zr–Sr_Hf(+1), at this charge or another, in which the host had rearranged further or another defect had formed. That state wasn't taken as a start.", "In r²SCAN the level lies outside the gap, so one of the two charges would give up its carrier to a band.", "With no defect, this host traps two holes in HSE06 as an O–O bond, and this level is little deeper than that, if at all. "]}, "run_times": ["HSE06 relaxation and search for lower electronic states in our DFT code, 3 runs (144 atoms): 41 to 54 s each on one H100.", "HSE06 in our DFT code: both charges' relaxations, the points of both curves, and the searches for lower electronic states (144 atoms): 316 s on one H100.", "HSE06 relaxation of the perfect supercell, and band edges in the primitive cell, in our DFT code (144 atoms): 24 s on one H200.", "DD-r²SCAN in our DFT code: both charges' relaxations, the points of both curves, and the searches for lower electronic states (144 atoms): 359 s on one H100.", "DD-r²SCAN relaxation of the perfect supercell, and band edges in the primitive cell, in our DFT code (144 atoms): 24 s on one H200.", "HISS in our DFT code: both charges' relaxations, the points of both curves, and the searches for lower electronic states (144 atoms): 467 s on one H100.", "HISS relaxation of the perfect supercell, and band edges in the primitive cell, in our DFT code (144 atoms): 34 s on one H200.", "r²SCAN in our DFT code: both charges' relaxations, the points of both curves, and the searches for lower electronic states (144 atoms): 1,460 s on 32 vCPUs (AMD EPYC 9755).", "r²SCAN relaxation of the perfect supercell, and band edges in the primitive cell, in our DFT code (144 atoms): 17 s on 32 vCPUs (AMD EPYC)."]}